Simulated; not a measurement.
{"property": "binding of a point defect to a dislocation", "host": "Si", "host_structure": "diamond-cubic", "dislocation": "30° Shockley partial", "burgers_vector": "1/6⟨112⟩, 2.22 Å long", "line": "⟨110⟩", "glide_plane": "{111}", "form": "glide set, with its core atoms paired along the line", "defect": "interstitial As", "series": ["Interstitials at the 30° Shockley partial in Si, by defect", "Interstitial As at the dislocations of Si, by dislocation", "Interstitial As at the 30° Shockley partial in diamond-cubic elements, by host"], "definition": "The defect's energy in the perfect crystal less that at its best place found at the core, each over the same cell without it, so that a positive value means attraction. The defect is defined by the atoms added and removed, and may take any shape. The main value has the Fermi level at the middle of each method's own gap, and on each side the charge that HSE06 makes stable there, among those found. The cores' own bands keep their filling.", "cell": "A periodic cell of 576 atoms, 15.4 Å long along the line, has two straight dislocations of opposite sign, joined by a ribbon of intrinsic stacking fault. Each lies 18 Å from the nearest other, and the cell was strained to cancel its mean stress, except along the line. One dislocation takes the defect.", "method": "Plane-wave PAW DFT in our DFT code, at 0 K, with no vibrations or spin–orbit coupling. Every run has a cutoff of 330 eV (the middle of its fade, and below the program's default for many elements) and Gaussian smearing of 0.01 eV. r²SCAN relaxed the structures, at its own lattice. The values in HSE06 and a dielectric-dependent r²SCAN hybrid (8.5% exact exchange, which is 1/ε∞ in r²SCAN) are single points on those. Each supercell's energy follows our DFT code's search for lower electronic states, magnetic ones included. The reference is a perfect supercell of 576 atoms with the same length along the line. Forces are under 0.02 eV/Å, at the k-point (¼, ¼, ¼). Charged cells have Kumagai and Oba's correction, with r²SCAN's static permittivity (a mean of 11.7), and the two cells are aligned by the potential at the atoms farthest from the cores. A charge counts only where our own test finds its carriers bound to the defect, and not spread through the cell or along a core. A carrier that only a hybrid's own relaxation would trap is missed.", "search": "At the core the learned potential PET-MAD made 96 relaxations, from unlike hollows and other places and from random leaps. At each charge of the main search another learned potential relaxed 76 starts. In 176 more in all, the interstitial had changed places with a near atom. DFT relaxed 16 structures: the lowest of those, and at other charges its own lowest. The perfect crystal was searched likewise, with 28 in DFT.", "known_errors": "This kind of calculation missed its small check against measurements. In Si, r²SCAN binds neutral O 44% and neutral B 90% more strongly than measured, and neutral Au 53% more weakly, though measurements average over sites. A weaker check of sites, mostly against images of nitride alloys, passed with 9 of 10: in eight cases in GaN, AlN and diamond (four from one experiment) r²SCAN puts the solute on the observed side of the core, as its size alone would, and in GaN it picks the dislocation that gathers more Al, but not the one that gathers more Mg. Binding energies in other hosts, and the charge levels, are unchecked. In 15 repeats, a cell with 1.8 times the atoms changed r²SCAN's binding by 0.025 eV (3%) on average, and by up to 0.08 eV (20%) for a charged dopant in GaAs. In 5, a longer line changed it by 0.016 eV (1%) on average. In 29 random cases, two searches from different seeds, one twice as wide and neither with exchanges of atoms, gave main values within 0.05 eV in 25. For a vacancy and an interstitial in SiC they differed by 0.6 and 0.7 eV (19 and 66%). In 6 cases the energy at some charge differed by over 0.1 eV, so the other charges and the levels are less sure. On 67 bindings in 14 semiconductors, r²SCAN in VASP differed by 0.024 eV (2%) on average, and at most by 0.18 eV (43%), for Cu in InP. That leaves out five in which VASP ended in another spin state, and those in which it gave no value. In 58 tests of r²SCAN, PBEsol and RPBE on small cells, these settings gave forces within 0.5% of those at 600 eV with the default cores.", "charge": {"at_the_core": 0, "in_the_perfect_crystal": 0}, "binding_energy_eV": {"r²SCAN": 2.07, "HSE06": 2.07, "dielectric-dependent r²SCAN hybrid": 2.13}, "agreement": "All find attraction. They span 0.06 eV, or 3% of their mean size.", "by_charge": {"+3": {"r²SCAN at the core": "leaves holes in a band", "r²SCAN in the perfect crystal": "4 Si at 2.42–2.43 Å, 0.0 μB"}, "+2": {"r²SCAN at the core": "not calculated", "r²SCAN in the perfect crystal": "4 Si at 2.42 Å, 1.0 μB"}, "+1": {"r²SCAN at the core": "3 Si at 2.27–2.50 Å, 0.0 μB, but not stable while the clean core is neutral, so the core itself may hold these carriers", "r²SCAN in the perfect crystal": "3 Si at 2.22–2.35 Å, 0.0 μB"}, "0": {"r²SCAN at the core": "2 Si at 2.29 Å, 1.0 μB", "r²SCAN in the perfect crystal": "4 Si at 2.27–2.81 Å, 1.0 μB", "binding_eV": {"r²SCAN": 2.07, "HSE06": 2.07}}, "−1": {"r²SCAN at the core": "2 Si at 2.29–2.30 Å, 0.0 μB", "r²SCAN in the perfect crystal": "4 Si at 2.26–2.62 Å, 0.0 μB", "binding_eV": {"r²SCAN": 2.12, "HSE06": 2.17}}, "−3": {"r²SCAN at the core": "leaves electrons in a band", "r²SCAN in the perfect crystal": "not calculated"}}, "charge_levels": {"about": "Transitions between the charges that count, in eV above the perfect crystal's valence edge, so with no shallow, hydrogen-like ones. HSE06 has only the charges that r²SCAN makes stable, or nearly so, in or near its gap, at the core or in the crystal. The core's are given only within the window in which the clean core stays neutral, as judged by the clean array's bands and by opening a bond to trap two carriers.", "r²SCAN": {"crystal's_gap": 0.77, "in_the_perfect_crystal": {"+3/0": 0.16, "0/−1": 0.51}, "window": [0.14, 0.73], "at_the_core": {"0/−1": 0.46}, "binding_eV_with_the_Fermi_level_at_the_window's_ends": [2.02, 2.12]}, "HSE06": {"crystal's_gap": 1.15, "in_the_perfect_crystal": {"+3/+1": 0.35, "+1/0": 0.4, "0/−1": 0.81}, "window": [0.16, 1.11], "at_the_core": {"0/−1": 0.7}, "binding_eV_with_the_Fermi_level_at_the_window's_ends": [1.47, 2.17]}}, "by_place": {"about": "r²SCAN's binding at each unlike place that it relaxed, with the charge −1 there and in the perfect crystal.", "columns": ["x from the core's middle (Å)", "y", "the clean site's volume (% over the crystal's)", "nearest atoms", "binding (eV)"], "rows": [[-0.3, -1.6, 5.7, "2 Si at 2.29–2.30 Å", 2.12], [-0.1, 0.1, 3.7, "2 Si at 2.30–2.34 Å", 1.94], [0.2, 0.9, 1.9, "3 Si at 2.33–2.40 Å", 1.75], [0.1, 0.4, 3.8, "4 Si at 2.53–2.69 Å", 1.7], [-0.1, -0.2, 2.2, "3 Si at 2.34–2.41 Å", 1.7]]}, "structures_in_r²SCAN": {"about": "Of the main states. Atoms are given in Å from the guest, with z along the line, and at the core y normal to {111}. The crystal's nearest neighbours are 2.36 Å apart. An interstitial's clean site is the six nearest atoms of the clean cell. A Löwdin charge depends on its basis, and suits only a comparison of the two places.", "clean_core": {"period_ang": 7.7, "in_7.70_ang_of_line": {"rings_of_3_4_5_or_7_atoms": {"5": 3}, "atoms_without_their_four_usual_neighbours": {}}, "shortest_and_longest_bonds_ang": {"Si–Si": [2.31, 2.46]}, "least_and_greatest_bond_angle_deg": [90, 126]}, "at_the_core": {"ang_from_the_core's_middle": 1.8, "side": "away from the extra half-plane (stretched)", "clean_site's_Voronoi_volume_percent_over_the_crystal's": 4.7, "electron's_potential_energy_at_the_clean_site_over_the_far_atoms'_eV": -0.17, "nearest_atoms": "2 Si at 2.29 Å", "host_atoms_that_moved_over_0.3_bonds": 0, "Lowdin_charge_e": -0.06, "moment_added_to_the_cell_muB": 1.0, "guest's_Hirshfeld_moment_muB": 0.45, "atoms": ["As 0.00 0.00 0.00", "Si 0.19 -1.73 1.49", "Si -1.68 -0.53 -1.47", "Si -1.70 1.78 -1.70", "Si 2.37 -0.85 1.66", "Si 2.09 -0.77 -2.37", "Si -1.61 1.54 2.42", "Si -0.18 -1.48 -2.94", "Si -1.32 -0.77 2.97", "Si 2.38 1.54 1.92", "Si 2.44 1.56 -2.08", "Si -2.65 2.37 0.42", "Si 0.40 2.58 -2.49", "Si 3.26 -1.59 -0.44", "Si 0.43 2.54 2.83", "Si 3.43 2.35 -0.06", "Si -0.11 -4.01 1.14", "Si -3.72 -1.57 -1.12"]}, "in_the_perfect_crystal": {"nearest_atoms": "4 Si at 2.27–2.81 Å", "host_atoms_that_moved_over_0.3_bonds": 1, "Lowdin_charge_e": -0.05, "moment_added_to_the_cell_muB": 1.0, "guest's_Hirshfeld_moment_muB": 0.35, "relaxation_volume_from_the_cell's_pressure_ang3": 19.8, "atoms": ["As 0.00 0.00 0.00", "Si -2.00 -0.03 1.07", "Si 1.68 1.19 0.96", "Si 2.49 0.24 -1.06", "Si -1.30 -2.30 0.98", "Si -2.46 0.97 -1.02", "Si -0.03 -2.91 -0.94", "Si -1.13 0.20 -2.85", "Si 2.23 -2.13 -0.97", "Si 1.13 0.98 -2.87", "Si 2.31 0.20 2.95", "Si 1.16 3.44 0.97", "Si -1.14 -2.15 -2.88", "Si -2.37 1.04 3.05", "Si -0.05 -2.92 2.89", "Si -2.26 3.32 -0.94", "Si 2.19 -2.15 2.86", "Si -0.02 4.10 -0.97"]}}, "run_times": ["r²SCAN relaxation of the host alone in the dipole's cell, with a search for lower electronic states, in our DFT code (576 atoms): 293 s on 32 vCPUs (AMD EPYC).", "a search of a defect's sites and shapes, with the learned potential PET-MAD, 2 runs (576 atoms): 301 to 374 s each on 16 vCPUs (Intel Xeon).", "r²SCAN relaxation of the defect in the dipole's cell, with a search for lower electronic states, in our DFT code, 16 runs (577 atoms): 28 to 61 s each on one H100.", "relaxations with a learned potential, and not DFT, 18 runs (577 atoms): 6 to 23 s each on one shared H100.", "HSE06 single point of the defect in the dipole's cell, with a search for lower electronic states, in our DFT code, 3 runs (577 atoms): 53 to 54 s each on one H100.", "HSE06 single point of the host alone in the dipole's cell, with a search for lower electronic states, in our DFT code (576 atoms): 46 s on one H100.", "r²SCAN relaxation of carriers that the clean core traps, in the dipole's cell, with a search for lower electronic states, in our DFT code, 2 runs (576 atoms): 335 to 360 s each on 32 vCPUs (AMD EPYC).", "dielectric-dependent r²SCAN hybrid single point of the defect in the dipole's cell, with a search for lower electronic states, in our DFT code (577 atoms): 68 s on one H100.", "dielectric-dependent r²SCAN hybrid single point of the host alone in the dipole's cell, with a search for lower electronic states, in our DFT code (576 atoms): 57 s on one H200.", "r²SCAN relaxation of the host alone in the perfect supercell, with a search for lower electronic states, in our DFT code (576 atoms): 321 s on 32 vCPUs (AMD EPYC).", "r²SCAN relaxation of the defect in the perfect supercell, with a search for lower electronic states, in our DFT code, 28 runs (577 atoms): 28 to 72 s each on one H100.", "HSE06 single point of the defect in the perfect supercell, with a search for lower electronic states, in our DFT code, 5 runs (577 atoms): 53 to 56 s each on one H100.", "HSE06 single point of the host alone in the perfect supercell, with a search for lower electronic states, in our DFT code (576 atoms): 47 s on one H100.", "dielectric-dependent r²SCAN hybrid single point of the defect in the perfect supercell, with a search for lower electronic states, in our DFT code (577 atoms): 75 s on one H100.", "dielectric-dependent r²SCAN hybrid single point of the host alone in the perfect supercell, with a search for lower electronic states, in our DFT code (576 atoms): 56 s on one H200."]}